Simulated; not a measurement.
{"formula": "Zr3Pd2PtAl3", "space_group": "P-62m", "property": "orbital make-up of the electronic states", "method": {"name": "r²SCAN, with Löwdin's projections of the states", "program": "our DFT code", "known_error": "In our tests on 61 crystals, our DFT code and VASP agreed within 0.05 eV on a centre and 1 point on a share nine times in ten, but another choice of orbitals often changes a share by 10 to 60% of itself, and typically moves a centre by 0.1 eV, or by 0.3 for an early metal's d and 0.7 for a metal's p."}, "notes": ["Our DFT code projects the states on free atoms' orbitals, made orthogonal by Löwdin's method, and our own script averages over energy, so counts and shares are approximate.", "A shell's centre is the mean energy of the middle 80% of its filled states, over all its element's atoms, and its marks are the means around their 10% and 90% points. Its count includes its share of the bonds, so a formally empty shell has one too.", "Energies are from the Fermi level, and states are counted down to −12 eV, or −17 for Zr 4d and Al 3p. A shell may have gaps between its marks, so its centre is a mean and needn't be a level. Weight in a distant band can pull a mark far out, and the centre too.", "Densities of states are of both spins, and are converged to about 5%, except beside narrow peaks and in dips. Those at the Fermi level are averaged over about 0.1 eV, so beside a steep edge they take in its tail.", "The rest of the states lies in shells that aren't named, such as most elements' outer s, or in no orbital, as between the atoms. Most metals' empty p shells aren't projected on, so their neighbours' counts and shares take in part of that weight.", "These states are calculated without spin–orbit coupling, which would split Pt 5d."], "structure": {"cell": {"a": 7.137, "c": 3.621}, "sites": [["Zr", "3f", 0.4016, 0, 0], ["Pd", "2d", "1/3", "2/3", 0.5], ["Pt", "1a", 0, 0, 0], ["Al", "3g", 0.7441, 0, 0.5]], "relaxed_in": "r²SCAN", "starting_structure": "a calculated one from the Open Quantum Materials Database"}, "values": {"filled_shells": {"Zr 4d": {"electrons_per_atom": 2.9, "centre_eV": -2.42, "lower_mark_eV": -5.4, "upper_mark_eV": -0.4}, "Pd 4d": {"electrons_per_atom": 9.1, "centre_eV": -4.13, "lower_mark_eV": -4.9, "upper_mark_eV": -2.9}, "Pt 5d": {"electrons_per_atom": 8.9, "centre_eV": -4.49, "lower_mark_eV": -6.0, "upper_mark_eV": -2.7}, "Al 3p": {"electrons_per_atom": 2.4, "centre_eV": -2.98, "lower_mark_eV": -6.3, "upper_mark_eV": -0.5}}, "states_at_the_fermi_level_per_eV_per_atom": 0.3, "mean_states_per_eV_per_atom_in_ranges_from_the_fermi_level": {"−1.5 to 0 eV": 0.59, "−0.3 to 0 eV": 0.49, "0 to 0.3 eV": 0.33, "0 to 1.5 eV": 0.67}, "shares_at_the_fermi_level_percent": {"Zr 4d": 54, "Al 3p": 18, "Pd 4d": 9, "Pt 5d": 3, "the rest": 15}, "states_at_the_fermi_level_per_eV_per_atom_of_its_element": {"Zr 4d": 0.49, "Pd 4d": 0.13, "Pt 5d": 0.088, "Al 3p": 0.16}}, "ground_state": {"method": "r²SCAN", "program": "our DFT code", "energy_above_hull_meV_per_atom": 15, "magnetic_order": "none"}, "notes_on_the_results": {"notes": ["Within 1.5 eV of the Fermi level the density of states, per eV and atom and averaged over about 0.1 eV, is highest (0.99) at +0.80 eV. Within 1.5 eV of the Fermi level it is lowest (0.29) at +0.05 eV."]}, "run_times": {"this_property": ["Our DFT code, r²SCAN single point with density of states (9 atoms, 360 k-points, 2,178-point k-mesh for the density of states): 17 s on 16 vCPUs (AMD EPYC)."]}}